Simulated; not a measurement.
{"formula": "La2Rh4CuSn3", "space_group": "P-4m2", "property": "Bader charges", "method": {"name": "r²SCAN, with Bader's analysis of the density", "program": "our DFT code", "known_error": "In our tests on over 100 crystals, our DFT code's and VASP's mean charges of an element differed by 0.01 e in the median, and by about 0.3 e at most, in perchlorates, where our DFT code's match a calculation with all the electrons."}, "notes": ["Sites are numbered by element in the order of the structure's list, and are given only where an element's atoms differ by 0.05 e or more.", "A Bader charge is not an oxidation state: in a salt it's usually smaller, and in an alloy it also counts how the atoms share the space.", "Our own script averages the atoms' charges, and gives any maximum of the density on a bond between two like atoms of a non-metal or metalloid to those atoms.", "Electrons between the atoms, as in an electride, count as an atom's unless the density has a maximum there.", "The values leave out spin–orbit coupling."], "values": {"mean_charges_e": {"La": 1.61, "Rh": -0.94, "Cu": -0.07, "Sn": 0.2}, "charges_of_unlike_sites_e": {"Rh1": -0.78, "Rh2": -0.77, "Rh3": -1.1}, "mean_basin_volumes_Å3": {"La": 22.2, "Rh": 22.0, "Cu": 15.2, "Sn": 20.5}}, "structure": {"cell": {"a": 4.366, "c": 10.96}, "sites": [["La", "2g", 0, 0.5, 0.2601], ["Rh", "1a", 0, 0, 0], ["Rh", "1b", 0.5, 0.5, 0], ["Rh", "2g", 0, 0.5, 0.6319], ["Cu", "1c", 0.5, 0.5, 0.5], ["Sn", "1d", 0, 0, 0.5], ["Sn", "2g", 0, 0.5, 0.8706]], "relaxed_in": "r²SCAN", "starting_structure": "a calculated one from the Alexandria database"}, "ground_state": {"method": "r²SCAN", "program": "our DFT code", "energy_above_hull_meV_per_atom": 46, "magnetic_order": "none"}, "run_times": {"this_property": ["Our DFT code, r²SCAN single point with Bader charges (10 atoms, 432 k-points): 60 s on 4 vCPUs (Intel Xeon)."]}}